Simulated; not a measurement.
{"formula": "MgSn2Se4", "space_group": "C2/m", "property": "effective masses", "method": {"name": "r²SCAN+rVV10 without spin–orbit coupling or phonons, as the bare bands' conductivity masses, averaged over each edge's carriers at 300 K", "program": "The DFT code and BoltzTraP2 26.3.1", "known_error": "In our tests against HSE06 with spin–orbit coupling, r²SCAN's mean masses were 8% off for the electrons of 12 semiconductors and 13% off for the holes of nine, which were mostly too light."}, "notes": ["A carrier's mass is the harmonic mean over directions.", "The distance to the next band is the least at one k-point, among the states within 0.1 eV of the edge.", "Coordinates of k are in the reciprocal axes of the conventional cell."], "caution": "The crystal's structure or ground state is in some doubt; see the notes after the results.", "values": {"electron_mass_mₑ": 0.24, "electron_masses_by_direction_mₑ": {"along [10−1]": 0.15, "at 21° from the normal to the ab plane": 0.29, "along b": 0.44}, "electron_density_of_states_mass_mₑ": 0.41, "effective_density_of_conduction_states_at_300_K_per_cm3": 6.7e+18, "conduction_bottom_at": "near k = (1, 0.45, −0.48)", "distance_to_the_next_conduction_band_eV": 1.63, "hole_mass_mₑ": 0.55, "hole_masses_by_direction_mₑ": {"along b": 0.27, "at 9° from a": 0.78, "at 9° from the normal to the ab plane": 1.8}, "hole_density_of_states_mass_mₑ": 1.5, "effective_density_of_valence_states_at_300_K_per_cm3": 4.7e+19, "valence_top_at": "near k = (0, 0.25, 0)", "distance_to_the_next_valence_band_eV": 0.58}, "structure": {"cell": {"a": 13.996, "b": 4.118, "c": 6.479, "beta": 110.24}, "sites": [["Mg", "2a", 0, 0, 0], ["Sn", "4i", 0.2874, 0, 0.3071], ["Se", "4i", 0.0764, 0, 0.4546], ["Se", "4i", 0.3686, 0, 0.9937]], "relaxed_in": "r²SCAN+rVV10", "starting_structure": "a calculated one from the Alexandria database"}, "ground_state": {"method": "r²SCAN+rVV10", "program": "dft", "energy_above_hull_meV_per_atom": 95, "magnetic_order": "none"}, "notes_on_the_results": {"notes": ["The remaining notes are on the crystal's structure and ground state.", "In r²SCAN+rVV10, a gap as narrow as this crystal's is often half the real one, or less."]}, "run_times": {"this_property": ["r²SCAN+rVV10 single point with band energies, 5 runs (7 atoms, 135 k-points): from 6 s (bands at 94 k-points) to 11 s (bands at 288 k-points) on 16 vCPUs (AMD EPYC), summing to 43 s.", "r²SCAN+rVV10 single point with band energies (7 atoms, 135 k-points, bands at 2 k-points): 11 s on 4 vCPUs (AMD EPYC).", "BoltzTraP2, band interpolation and Boltzmann transport (7 atoms, 3 bands, 592 irreducible k-points): 7 s on 4 vCPUs (AMD EPYC).", "Together these used 13 vCPU-minutes."]}}